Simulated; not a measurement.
{"formula": "ZnMnRuO6", "space_group": "P4_2nm", "property": "electric field gradients and quadrupole couplings", "method": {"name": "r²SCAN+U (U = 1.7 eV on Mn)", "program": "dft", "known_error": "In our tests on 74 crystals, none a known magnet or with a U, 83 quadrupole couplings lay typically 10% from the measured ones, but small ones can be far off, and in four salts with nearly degenerate d orbitals Fe's Mössbauer splittings were mostly 1.6 to 3 times too large."}, "notes": ["The gradients are for atoms at rest. Vzz is the tensor's principal value of largest size. A coupling is the size of eQVzz/h, for the isotope's tabulated quadrupole moment Q (Stone, IAEA, INDC(NDS)-0833, 2021). A site's number counts its element's sites in the structure's order.", "The gradients are those of the magnetic state, whose order, uneven filling of the orbitals or slight distortion can give a site a gradient or an asymmetry that the structure's symmetry forbids. Where it makes a site's atoms differ, the largest is given. An NQR line leaves out the hyperfine field of that order, which would split it.", "The remaining notes are on the crystal's structure and ground state.", "r²SCAN+U can choose the wrong magnetic order, or give one to a crystal that really has none."], "caution": "Some of these results are doubtful; see the notes after them.", "structure": {"cell": {"a": 4.513, "c": 8.928}, "sites": [["Zn", "2a", 0, 0, 0], ["Mn", "2a", 0, 0, 0.3342], ["Ru", "2a", 0, 0, 0.6697], ["O", "4c", 0.1863, 0.1863, 0.4986], ["O", "4c", 0.2074, 0.2074, 0.8232], ["O", "4c", 0.2037, 0.2037, 0.1744]], "relaxed_in": "r²SCAN+U (U = 1.7 eV on Mn)", "starting_structure": "a calculated one from the Alexandria database"}, "values": {"sites": {"Zn": {"Vzz_1e21_V_per_m2": -0.89, "asymmetry": 0.53, "isotope": "67Zn", "quadrupole_coupling_size_MHz": 2.62, "highest_NQR_line_MHz": 0.75}, "Mn": {"Vzz_1e21_V_per_m2": 2.06, "asymmetry": 0.67, "Vzz_axis": "at right angles to c", "isotope": "55Mn", "quadrupole_coupling_size_MHz": 16.5, "highest_NQR_line_MHz": 4.6}, "Ru": {"Vzz_1e21_V_per_m2": -12.0, "asymmetry": 0.43, "isotope": "101Ru", "quadrupole_coupling_size_MHz": 134, "highest_NQR_line_MHz": 38.9}, "O1": {"Vzz_1e21_V_per_m2": -7.56, "asymmetry": 0.01, "isotope": "17O", "quadrupole_coupling_size_MHz": 4.68, "highest_NQR_line_MHz": 1.4}, "O2": {"Vzz_1e21_V_per_m2": -6.68, "asymmetry": 0.99, "isotope": "17O", "quadrupole_coupling_size_MHz": 4.14, "highest_NQR_line_MHz": 1.1}, "O3": {"Vzz_1e21_V_per_m2": 5.13, "asymmetry": 0.01, "isotope": "17O", "quadrupole_coupling_size_MHz": 3.18, "highest_NQR_line_MHz": 0.953}}}, "ground_state": {"method": "r²SCAN+U", "program": "dft", "energy_above_hull_meV_per_atom": 73, "magnetic_order": "antiferromagnetic"}, "notes_on_the_results": {"notes": ["By Löwdin's projections, Mn's d orbitals hold 4.95 electrons, and dxy + dx²−y² − (dxz + dyz)/2 − dz² is +0.01, with z along the axis of Vzz. These counts move charge from anions to cations, so they compare only between sites with like neighbours, and to about 0.03 electron. A positive imbalance makes Vzz more positive, but uneven p orbitals, which aren't counted, often outweigh it.", "Where the asymmetry is near 1, Vzz's sign and axis say little.", "The remaining notes are on the crystal's structure and ground state.", "The electrons with a U may settle in several states, and this is the lowest that a search found in this cell.", "The crystal has moments on Ru, which has no U, and in our tests on such compounds so narrow a gap in r²SCAN+U was typically a seventh of HSE06's.", "The ground state leaves out spin–orbit coupling, which is strong on Ru, and can change or remove the moments, and with them the order and any gap."]}, "run_times": {"this_property": ["r²SCAN+U single point with electric field gradients (36 atoms, 243 k-points, spin-polarised): 99 s on 16 vCPUs (AMD EPYC).", "r²SCAN+U single point (36 atoms, 243 k-points, spin-polarised): 1.8 min on 16 vCPUs (AMD EPYC).", "Together these used 56 vCPU-minutes."]}}